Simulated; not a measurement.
{"formula": "PuS", "space_group": "R-3m", "property": "orbital make-up of the electronic states", "method": {"name": "r²SCAN, with Löwdin's projections of the states", "program": "our DFT code", "known_error": "In our tests on 61 crystals, our DFT code and VASP agreed within 0.05 eV on a centre and 1 point on a share nine times in ten, but another choice of orbitals often changes a share by 10 to 60% of itself, and typically moves a centre by 0.1 eV, or by 0.3 for an early metal's d and 0.7 for a metal's p."}, "notes": ["Our DFT code projects the states on free atoms' orbitals, made orthogonal by Löwdin's method, and our own script averages over energy, so counts and shares are approximate.", "A shell's centre is the mean energy of the middle 80% of its filled states, over all its element's atoms, and its marks are the means around their 10% and 90% points. Its count includes its share of the bonds, so a formally empty shell has one too.", "Energies are from the Fermi level, and states are counted down to −12 eV, or −17 for Pu 6d and S 3p. A shell may have gaps between its marks, so its centre is a mean and needn't be a level. Weight in a distant band can pull a mark far out, and the centre too.", "In reality the 5f states of Pu are much changed by spin–orbit coupling and by correlation, which are left out, so their figures are only a rough guide.", "Densities of states are of both spins, and are converged to about 5%, except beside narrow peaks and in dips. Those at the Fermi level are averaged over about 0.1 eV, so beside a steep edge they take in its tail.", "The rest of the states lies in shells that aren't named, such as most elements' outer s, or in no orbital, as between the atoms. Most metals' empty p shells aren't projected on, so their neighbours' counts and shares take in part of that weight.", "The d shell of Pu is wide enough to take in part of the neighbours' states, so its weight in the filled states and at the Fermi level can be too high.", "The remaining notes are on the crystal's structure and ground state.", "A partly filled 5f shell has several states in r²SCAN, and a calculation can end in one that is up to 0.1 eV per atom above the lowest, with another gap and another ranking of the magnetic orders. In our tests, r²SCAN's volumes for metals with moments on plutonium ran from 6% too small to 10% too large. An order of the 5f electrons can distort a crystal far more here than it really does: in our tests it strained a cubic one by 3.5%.", "The ground state's moments on plutonium are the spins alone, without the orbital moments that spin–orbit coupling brings. The real moments on plutonium, and their order, may be quite different, and in many such metals they vanish.", "DFT can miss strong correlation in the 5f bands of plutonium, so the real states at the Fermi level may be quite different.", "r²SCAN can give a metal moments that are too large, or that the real one lacks, and can choose the wrong order."], "structure": {"cell": {"a": 3.88, "c": 10.205}, "sites": [["Pu", "3a", 0, 0, 0], ["S", "3b", 0, 0, 0.5]], "relaxed_in": "r²SCAN", "starting_structure": "a measured one from the Crystallography Open Database"}, "values": {"filled_shells": {"Pu 6d": {"electrons_per_atom": 2.2, "centre_eV": null, "lower_mark_eV": null, "upper_mark_eV": -0.7}, "Pu 5f": {"electrons_per_atom": 5.5, "centre_eV": -1.19, "lower_mark_eV": -2.3, "upper_mark_eV": -0.5}, "S 3p": {"electrons_per_atom": 4.2, "centre_eV": -4.7, "lower_mark_eV": -5.9, "upper_mark_eV": -4.0}}, "states_at_the_fermi_level_per_eV_per_atom": null, "mean_states_per_eV_per_atom_in_ranges_from_the_fermi_level": {"−1.5 to 0 eV": 1.68, "−0.3 to 0 eV": 0.24, "0 to 0.3 eV": 2.18, "0 to 1.5 eV": 0.88}, "shares_at_the_fermi_level_percent": {"Pu 5f": 89, "Pu 6d": 6, "S 3p": 4, "the rest": 1}, "states_at_the_fermi_level_per_eV_per_atom_of_its_element": null}, "ground_state": {"method": "r²SCAN", "program": "our DFT code", "energy_above_hull_meV_per_atom": 0, "magnetic_order": "antiferromagnetic"}, "notes_on_the_results": {"notes": ["Part of Pu 6d lies far down, among the s bands, which pull its lower mark down to −12.9 eV, and can pull its centre too, which comes out at −4.49 eV, so neither is given as a value.", "No value is given for the states at the Fermi level, since the states vary too steeply with energy there for an average to describe them.", "Within 1.5 eV of the Fermi level the density of states, per eV and atom and averaged over about 0.1 eV, is highest (4.78) at −1.30 eV. It stays above half of that from −1.43 to −1.12 eV. Within 1.5 eV of the Fermi level it is lowest (0.24) at −0.15 eV.", "The remaining notes are on the crystal's structure and ground state.", "The crystal's relaxation began in space group Fm-3m with 2 atoms in the primitive cell, and didn't keep that symmetry."]}, "run_times": {"this_property": ["Our DFT code, r²SCAN single point with density of states (4 atoms, 11×11×11 k-mesh, 20×20×20 k-mesh for the density of states, spin-polarised): 17 s on 16 vCPUs (AMD EPYC)."]}}